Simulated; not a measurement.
{"title": "A matched pair for the selective deposition of HfO₂: Hf(NEtMe)₄, with no inhibitor, on Cu(111) and on ZnO", "precursor": "Hf(NEtMe)₄ [tetrakis(ethylmethylamido)hafnium]", "series": ["Selective deposition: each precursor, with no inhibitor, on two surfaces. The first is bare Cu(111), and the second is hydroxylated wurtzite ZnO(0001), with 5.6 bridging OH per nm²", "Selective deposition: Hf(NEtMe)₄ [tetrakis(ethylmethylamido)hafnium], with no inhibitor, on two surfaces. The first is bare Cu(111), and the second is each member in turn"], "method": "Plane-wave PAW DFT, on periodic slabs. Learned potentials quenched any glass and proposed the poses and paths, and r²SCAN+rVV10 refined the lowest, so it gives the structures, bond lengths and charges. The other functionals' energies are single points on those structures, with hybrids only where the slab has a gap. A lower pose or path may exist, and only a few sorts of first reaction were searched.", "known_errors": "Such calculations failed our test of whether they predict a measured selectivity. A kinetic rule, which we fixed beforehand, turned their energies into a call of growth on one surface, on the other, or with no selectivity. It was right for 22 of 50 published cases (44%), where always saying “no selectivity” is right for 25. Of the 25 selective cases it got 6 and had 3 backwards, and it called 9 of the other 25 selective. Where all the functionals agreed it was right for 19 of 38. On 24 further cases it got 11, as does that same guess. This tests the slabs, the energies and that rule together, and says nothing of any one energy's accuracy. The simpler comparisons of rates that are given here weren't tested themselves, and neither they nor the methods' agreement should be read as a forecast of whether or where a film grows. Each surface is one small, ideal patch, which is taken to stay as it is. A rate is that of the most reactive site that was found, however scarce, so a face with few such sites can seem as reactive as one with many. Steps, grain boundaries, dirt, later reactions, the precursor's decomposition in the gas and the growth of nuclei are left out, so a ratio of first steps' rates isn't a film's selectivity. This method's transition states missed our check against measurements: r²SCAN+rVV10 put 18 of 19, mostly of small molecules on silicon and metals, lower against the gas than experiments do, and was off by 0.38 eV on average (76% of their mean size, or 3.7 decades in a rate at 250 °C), and rev-vdW-DF2 by 0.30 eV (59%). A second check judged r²SCAN+rVV10's mean errors by pass marks that we fixed beforehand. Its measurements are mostly of small molecules, and its desorptions mostly of weakly bound ones, near 200 K. The 55 free-energy barriers to desorption from metals were 22% off, mostly too high, which passes, but is no better than guessing one value for all (rev-vdW-DF2 was 30% off, mostly too low, and misses). Without Au and Ag r²SCAN+rVV10's error is 32%, which would miss. The 31 on bare oxides and graphite were 18% off, which passes (rev-vdW-DF2 was 29% off, and misses). The 20 prefactors of desorption were 1.5 decades off, mostly too high, which only just passes, but is no better than guessing one value for all. The 16 free-energy barriers to a first reaction on metals were 26% off, mostly too low, which misses (rev-vdW-DF2 was 26% off, mostly too low, and misses). The 14 free-energy barriers to a layer's decomposition on metals were 51% off, mostly too high, which misses, and is no better than guessing one value for all (rev-vdW-DF2 was 50% off, and misses). The worst was four times too high, in a perfect layer that left its fragments no free site, and 3 more layers gave no value. The 10 chances that a precursor reacts at a collision were 4.2 decades off, too high in 8, which misses, and is no better than guessing one value for all (rev-vdW-DF2 was 4.0 decades off, too high in 8, and misses). About half of those references are our estimates from the dose that saturates a face, whereas the calculation is for its best site. The 12 chances that H₂ or CH₄ reacts at a collision with a metal were 1.6 decades off, too high in 12, which passes (rev-vdW-DF2 was 1.0 decades off, too high in 10, and passes). The 43 full layers' densities were 27% off, which misses. On metals the outcome was right for 42 of 43 molecules that react on heating, and 18 of 27 that leave whole, which misses. Another 5 of its slowest cases hadn't ended. No rate was checked for a precursor of Mo, Ru or Hf, on a native oxide, or for any precursor on a layer.", "definitions": "Energies are electronic ones, in eV, with no zero-point term. A binding energy, a top and a reaction energy count from the surface and the molecule apart, and are negative where they lie lower. A reaction's top is its highest saddle, or what stands in for one, and its products may lie higher still. Its barrier is that top above the whole molecule's bound state, as it's given. No barrier was searched between that state and the gas or a path's start, so the desorption barrier is taken as the binding's size. A reaction's values are those of the site where its path was followed, and its product may lie lower at another. A table of the fastest reaction's rates takes each method's own fastest at each temperature. A star marks what is bound to the surface, and ·H a molecule or ligand that has taken up a hydrogen.", "rates": {"about": "Rates are by transition-state theory, from each named method's energies on r²SCAN+rVV10's structures, with a value for each temperature. The spread is the range of the methods' logarithms. rev-vdW-DF2 and optB88-vdW are close kin, so their agreement shows little. Gases are ideal, with their translation, rigid rotation, symmetry number and spin. Calculated vibrations are r²SCAN+rVV10's harmonic ones, of the whole molecule and of the surface's light atoms that it engages. A small imaginary one counts as real, and any under 50 cm⁻¹ is raised to that. Estimated vibrations come from a rule of ours, which turns a gas's rigid motions into soft vibrations and is fitted to calculated ones, so their prefactors are only typical ones. On 919 calculated states, most of them outside that fit, it misses the free energy's thermal part by 12% on average (about 13-fold in a rate at 280 °C), and by far more with bulky ligands, so it's shifted to match a like calculated state where there is one. Every site is taken to cover 0.2 nm², to match the calculated one, to ignore its neighbours and to trap each molecule that strikes it while it's empty. Desorption follows from that by detailed balance. “At once” marks a constant over kT/h, about 10¹³ s⁻¹, where this theory fails and no spread is given. A reaction's rate is how fast an unreacted site is converted for good, if that were its only reaction. A product can fall back until its by-product leaves, or until a further step uses it up, which is assumed to take a second. Only the time that a site spends unreacted is counted, so a rate can exceed that step's. An H atom that splits off an arriving molecule on a metal is assumed not to return. The rate includes the wait for a molecule, so it can't exceed the collisions, and methods that all reach that limit may still differ on the barrier. Tunnelling, other conformers and a weakly bound molecule's free gliding are left out, so the spread isn't the whole error. These are single steps on an ideal face, and not rates of growth.", "celsius": [150, 250, 350], "pressures_Pa": {"precursor": 10}}, "surfaces": {"Cu(111)": {"is": "bare Cu(111)", "work_function_eV": {"r²SCAN+rVV10": 4.94}}, "ZnO": {"is": "hydroxylated wurtzite ZnO(0001), with 5.6 bridging OH per nm²", "note": "The slab is undoped, so the field of the crystal's spontaneous polarisation isn't screened by carriers.", "slab's_band_edges_from_the_vacuum_eV": {"r²SCAN+rVV10": {"highest_filled": -4.23, "lowest_empty": -2.67}, "HSE06-D3(BJ)": {"highest_filled": -4.99, "lowest_empty": -2.13}}}}, "precursor_on_the_clean_surfaces": {"Cu(111)": {"cell": "1.48 nm², 108 atoms before the gas, 3×3 k-points and 510 eV", "whole_molecule": {"held_by": "3 bonds between its Hf and the face's Cu and 2 bonds between its N and the face's Cu", "shortest_distances_Å": {"its Hf to the face's Cu": 3.02, "its N to the face's Cu": 2.22}, "its_most_stretched_bond": "Hf–N, by 4%", "bader_charge_of_the_bound_molecule_e": 0.11, "binding_energy_eV": {"r²SCAN+rVV10": -1.93, "rev-vdW-DF2": -1.32, "optB88-vdW": -1.54, "spread": "0.61 eV (32%)"}, "vibrations": "calculated", "desorption": {"log10_prefactor_per_second_at_250_C": 21.7, "log10_rate_constant_per_second": {"r²SCAN+rVV10": [-0.3, 3.9, 6.7], "rev-vdW-DF2": [6.9, 9.7, 11.6], "optB88-vdW": [4.3, 7.7, 9.9], "spread": [7.2, 5.8, 4.9]}}}, "fastest_reaction_by_r²SCAN+rVV10_at_250_C": {"equation": "Hf(NEtMe)₄ → C₁₂H₃₁HfN₄* + H*, by C–H scission", "doubts": ["Some of these results are doubtful; see the notes after them."], "sort": "scission of one of its C–H bonds", "lengths_at_its_top_Å": {"C–H, parting": 1.64}, "bader_charge_of_the_gas's_atoms_at_its_end_e": 0.3, "barrier_eV": {"r²SCAN+rVV10": 0.6, "rev-vdW-DF2": 0.56, "optB88-vdW": 0.61, "spread": "0.05 eV (8%)"}, "reaction_energy_eV": {"r²SCAN+rVV10": -1.64, "rev-vdW-DF2": -1.05, "optB88-vdW": -1.23, "spread": "0.59 eV (36%)"}, "vibrations": "calculated and estimated", "log10_prefactor_per_second_at_250_C": 13.6, "notes_on_the_results": {"doubts": ["By r²SCAN+rVV10 at 250 °C its H could return within a second, so its rate holds only if that H is carried off."]}}, "log10_rate_of_the_fastest_reaction_per_site_per_second": {"r²SCAN+rVV10": [4.1, 4.1, 4.0], "rev-vdW-DF2": [4.1, 3.6, 2.6], "optB88-vdW": [4.1, 4.0, 3.7], "spread": [0.0, 0.5, 1.4]}, "other_reactions": [{"equation": "Hf(NEtMe)₄ → Hf(NEtMe)₃* + NEtMe*", "doubts": ["Some of these results are doubtful; see the notes after them."], "r²SCAN+rVV10": {"reaction_energy_eV": -2.09}, "notes_on_the_results": {"doubts": ["At 250 °C its product mostly falls back.", "Its reaction energy is that of a lower form of the product, to which no way was calculated."]}}]}, "ZnO": {"cell": "1.08 nm², 114 atoms before the gas, 1×1 k-points and 540 eV", "doubts": ["Some of these results are doubtful; see the notes after them."], "whole_molecule": {"held_by": "2 bonds between its Hf and the face's O and 2 bonds between its N and the face's Zn", "shortest_distances_Å": {"its Hf to the face's O": 2.05, "its N to the face's Zn": 2.06}, "its_most_stretched_bond": "Hf–N, by 18%", "bader_charge_of_the_bound_molecule_e": 0.1, "binding_energy_eV": {"r²SCAN+rVV10": -3.34, "rev-vdW-DF2": -2.73, "optB88-vdW": -3.23, "HSE06-D3(BJ)": -3.34, "spread": "0.61 eV (18%)"}, "vibrations": "calculated", "desorption": {"log10_prefactor_per_second_at_250_C": 24.9, "log10_rate_constant_per_second": {"r²SCAN+rVV10": [-13.5, -6.2, -1.2], "rev-vdW-DF2": [-6.3, -0.3, 3.7], "optB88-vdW": [-12.3, -5.2, -0.4], "HSE06-D3(BJ)": [-13.5, -6.2, -1.2], "spread": [7.2, 5.9, 4.9]}}}, "fastest_reaction_by_r²SCAN+rVV10_at_250_C": {"equation": "O–H* + Hf(NEtMe)₄ → O–Hf(NEtMe)₃* + HNEtMe", "doubts": ["Some of these results are doubtful; see the notes after them."], "sort": "exchange of its NEtMe with the face's O–H", "lengths_at_its_top_Å": {"O–H, parting": 1.1, "H–N, forming": 1.42, "Hf–O, forming": 2.1}, "barrier_eV": {"r²SCAN+rVV10": 0.64, "rev-vdW-DF2": 0.54, "optB88-vdW": 0.58, "HSE06-D3(BJ)": 0.62, "spread": "0.10 eV (16%)"}, "reaction_energy_with_the_by_product_in_the_gas_eV": {"r²SCAN+rVV10": -2.88, "rev-vdW-DF2": -2.51, "optB88-vdW": -2.81, "HSE06-D3(BJ)": -2.99, "spread": "0.48 eV (17%)"}, "desorption_barrier_of_the_by_product_eV": {"r²SCAN+rVV10": 0.55, "rev-vdW-DF2": 0.38, "optB88-vdW": 0.6, "HSE06-D3(BJ)": 0.51, "spread": "0.22 eV (40%)"}, "vibrations": "calculated and estimated", "log10_prefactor_per_second_at_250_C": 14.3, "notes_on_the_results": {"doubts": ["On its path the molecule comes near its periodic image, so the values include that contact."]}}, "log10_rate_of_the_fastest_reaction_per_site_per_second": {"r²SCAN+rVV10": [4.1, 4.1, 4.0], "rev-vdW-DF2": [4.1, 4.1, 4.0], "optB88-vdW": [4.1, 4.1, 4.0], "HSE06-D3(BJ)": [4.1, 4.1, 4.0], "spread": [0.0, 0.0, 0.0]}, "other_reactions": [{"equation": "Hf(NEtMe)₄ → Hf(NEtMe)₃* + NEtMe*, with further changes of bonds", "doubts": ["Some of these results are doubtful; see the notes after them."], "r²SCAN+rVV10": {"reaction_energy_eV": -3.84}, "notes_on_the_results": {"doubts": ["Bonds other than its own changed too, and the energies include that.", "On its path the molecule comes near its periodic image, so the values include that contact.", "Its reaction energy is that of a lower form of the product, to which no way was calculated."]}}], "notes_on_the_results": {"doubts": ["The face has rearranged under the bound molecule, in that 6 of its Zn–O bonds parted. The binding includes that, and no barrier to it was searched for."]}}}, "comparison": {"about": "These are calculated steps on ideal slabs, and no forecast of whether or where a film grows, even where the methods agree. A rule that we built on such steps called 22 of 50 published cases of selective deposition rightly (44%), where always saying “no selectivity” gets 25. What follows comes from the same states as the rates above. The precursor's uptake is how often an empty site gains it for at least a second. Where the bound molecule stays that long, every collision is assumed to count, less any that a calculated saddle before that state turns back. Otherwise it's the collisions times the chance of its likeliest reaction that leaves its central atom there. It has a range where a product can fall back or carry that atom off, or where the whole molecule, if it ignored its neighbours, would fill most sites but leaves within a second, as the further step that uses that state up takes a second or no time. Where r²SCAN+rVV10 has a by-product leave within that second, its calculated exit is the further step, and gives no range.", "log10_of_the_precursor's_uptake_on_Cu(111)_over_that_on_ZnO": {"r²SCAN+rVV10": [0.0, 0.0, 0.0], "rev-vdW-DF2": [0.0, -0.4, -1.5], "optB88-vdW": [0.0, 0.0, -0.3], "spread": [0.0, 0.4, 1.5]}, "at_250_C": "By r²SCAN+rVV10, on Cu(111) the precursor is taken up by reacting (Hf(NEtMe)₄ → C₁₂H₃₁HfN₄* + H*, by C–H scission), at about 10^4 s⁻¹. On Cu(111) that holds only if the H that it loses doesn't return. On ZnO the precursor binds by 3.3 eV and stays, and is assumed to be taken up at every collision, which is an upper limit, as any barrier on its way in is left out. On ZnO the face has to rearrange to reach its bound state. Its calculated uptake is within tenfold on the two by all 3 methods. It's over 1 s⁻¹ on both by all 3 methods."}, "run_times": {"about": "Measured hours of all the calculations that this pair draws on, most of which other records share. A card is a GPU.", "programs": ["dft", "dft", "PET-MAD-S 1.6.0", "simple-dftd3 1.7"], "r²SCAN+rVV10": {"core_hours": 1255.52}, "rev-vdW-DF2": {"core_hours": 59.68}, "optB88-vdW": {"core_hours": 52.06}, "HSE06-D3(BJ)": {"core_hours": 25.46}, "searches, and other runs": {"core_hours": 258.02, "card_hours": 0.13}}}